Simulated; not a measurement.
{"formula": "PbTe", "space_group": "Fm-3m", "property": "lattice thermal conductivity", "of": {"temperature_K": 600}, "method": {"name": "the phonons' Boltzmann equation with three-phonon, four-phonon and isotope scattering, and wave-like tunnelling between branches, on forces from r²SCAN+rVV10", "program": "The DFT code, phono3py 4.13 and FourPhonon 1.3, with our own scripts for the force constants", "known_error": "In our tests near 300 K, some in PBEsol, crystals that were too anharmonic for this method or had imaginary modes came out at 0.3 to 4 times the measured value."}, "notes": ["Wavevectors q are in the reciprocal axes of the conventional cell.", "The vibrations are calculated without spin–orbit coupling, which can shift them with such heavy atoms.", "The remaining notes are on the crystal's structure and ground state.", "The ground state's two gaps alone don't show whether spin–orbit coupling has inverted the bands.", "Without spin–orbit coupling, the gap in r²SCAN+rVV10 of a compound of Pb, Bi or Po can be far wider than the real one, as it is in PbTe and Bi₂Te₃.", "With spin–orbit coupling a gap in r²SCAN+rVV10 is usually too narrow, unless the bands are inverted, so it needn't be nearer the real one than the gap without."], "caution": "Some of these results are doubtful; see the notes after them.", "values": {"conductivity_W_per_m_K": null}, "structure": {"cell": {"a": 6.492}, "sites": [["Pb", "4a", 0, 0, 0], ["Te", "4b", 0.5, 0.5, 0.5]], "relaxed_in": "r²SCAN+rVV10", "starting_structure": "a measured one from the Crystallography Open Database"}, "measured": ["The measured thermal conductivity of the lattice is 2.5 W/(m K), at 300 K (quoted by Toher et al., arXiv:1407.7789, 2014).", "Defects scatter too, so a real sample's value tends to lie below a perfect crystal's."], "ground_state": {"method": "r²SCAN+rVV10", "program": "dft", "energy_above_hull_meV_per_atom": 0, "magnetic_order": "none"}, "notes_on_the_results": {"notes": ["The conductivity isn't settled at 600 K, since in displacements as large as thermal motion's the cubic forces are 37.9% of the harmonic ones, and we trust this perturbation theory only up to 30%. The fitted force constants give no imaginary phonon.", "Its phonons' widths are on average 13.2% of their frequencies, where we trust this perturbation theory only up to 8%. Without four-phonon scattering, whose calculated rates are unsure once they are so high, the mean width would be 8.1%. The solution itself came to 0.82 W/(m K), as a mean over directions. That and the figures below may be far off, and count as no values. In our tests, crystals that were too anharmonic mostly came out at 0.4 to 0.9 times their measured conductivities, but CuI at 4 times. The force constants were fitted to the forces in 72 randomly displaced supercells, with Born charges found by perturbation theory with r²SCAN.", "The heat capacity is 1.21 MJ/(m³ K). In displacements as large as classical thermal motion's, the cubic forces are 38% of the harmonic ones. The strongest bonds set that figure, which says little of a loosely held atom. Over all the modes, most of which carry little heat, the phonons' widths are on average 13.2% of their frequencies, and would be 8.1% without four-phonon scattering. Four-phonon collisions make 31% of the scattering of those that carry the heat.", "Half of the heat is carried by phonons below 40 cm⁻¹, and nine tenths below 85, in a spectrum that reaches 121. Half is carried by free paths of over 2.1 nm, in modes that hold 10% of the heat capacity. Half is carried by phonons that are faster than 1.5 km/s, and half by those that live longer than 1.3 ps. These medians follow whichever modes still carry the heat, so more scattering can raise them.", "By frequency, in steps of 10 cm⁻¹ from zero, the shares of the heat are 5, 13, 15, 19, 14, 7, 6, 8, 8 and 4%, with 2% above 100. By branch, counted from the lowest at each wavevector, they are 29, 22, 27, 9, 9 and 5%.", "These are the 8 modes with the largest shares of the heat on this mesh of 9,261 wavevectors, each with its number of equivalent wavevectors, its frequency, speed and lifetime, and their joint share: branch 3 at q = (1/21, 1/21, 1/21), ×8, 12 cm⁻¹, 2.8 km/s, 41 ps, 4.3%; branch 2 at q = (2/21, 0, 0), ×6, 6 cm⁻¹, 1.2 km/s, 86 ps, 1.2%; branch 1 at q = (2/21, 0, 0), ×6, 6 cm⁻¹, 1.2 km/s, 86 ps, 1.2%; branch 2 at q = (1/7, 1/21, 1/21), ×24, 13 cm⁻¹, 2.0 km/s, 9.2 ps, 1.1%; branch 3 at q = (2/21, 2/21, 0), ×12, 21 cm⁻¹, 3.0 km/s, 7.0 ps, 1.0%; branch 1 at q = (2/21, 2/21, 0), ×12, 8 cm⁻¹, 1.1 km/s, 47 ps, 1.0%; branch 1 at q = (5/21, 1/7, 1/21), ×48, 18 cm⁻¹, 1.6 km/s, 7.2 ps, 1.0%; branch 3 at q = (1/7, 1/21, 1/21), ×24, 27 cm⁻¹, 3.4 km/s, 2.8 ps, 0.9%. The modes nearest Γ also stand for the longer waves that the mesh misses, so their shares, and those of the lowest frequencies, depend on the mesh. The four-phonon rates are sampled at random, so the lifetime and share of a mode that is scattered mostly that way can be far off.", "It would be 56% higher without four-phonon scattering, the same with one isotope of each element, and 7% lower by relaxation times, which treat every collision as resisting the flow. Tunnelling between modes gives 16% of it, or 0.13 W/(m K), which is left out of the shares of the heat above. Tunnelling isn't calculated again for any figure in grains, with one isotope or without four-phonon scattering. Our own correction for the longest sound waves, which phono3py's mesh samples poorly, gives 4% of the conductivity. In grains of 100 nm, whose walls scatter every phonon, it is 0.76 W/(m K), or 93% as much.", "At 600 K its phonons are strongly damped. Heat then also shifts their frequencies, which is left out, and can change the value by a third or more.", "A separate calculation of its harmonic spectrum, by frozen waves, found no imaginary mode at its own wavevectors."]}, "run_times": {"this_property": ["Drawing of randomly displaced supercells: 1 s on 4 vCPUs (AMD EPYC).", "r²SCAN+rVV10 single point, 76 runs: from 15 s (18 atoms, 20 k-points) to 99 s (32 atoms, 18 k-points) on 16 vCPUs, summing to 53 min.", "r²SCAN DFPT permittivity and Born charges with their ground state (2 atoms, 7×7×7 k-mesh, 12×12×12 k-mesh for the field's response in a reduced basis): 47 s on 4 vCPUs (Intel Xeon).", "phono3py and FourPhonon, phonon Boltzmann transport with three-phonon scattering and randomly sampled four-phonon processes, after a fit of force constants to given forces (2 atoms, 9,261 three-phonon q-points): 3.2 min on 16 vCPUs (AMD EPYC).", "Together these used 15 vCPU-hours."]}}